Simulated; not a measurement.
{"fragment": "Me-amd", "formula": "C4H9N2", "covered_by": "Al*, 12 in the cell, or 12.8 a nm²", "abbreviations": {"Me-amd": "N,N'-dimethylacetamidinate, C4H9N2"}, "face": "NiAl(110)", "about": "Part of a network of reactions for the thermal atomic layer deposition of NiAl on itself. The slab was cut from the crystal at rev-vdW-DF2's lattice (a = 2.881 Å), and is 6.2 Å thick, with its lowest 50% of atoms held and Al and Ni outermost. In rev-vdW-DF2 it had the lowest surface energy of 8 endings of 5 low-index faces that aren't polar, each in its smallest cell, at chemical potentials midway between those of the film's equilibria with its two neighbouring solids. In rev-vdW-DF2's tests of this slab with Cl, CO and an adatom, a finer k-mesh than the energies' moved an energy of adsorption by up to 0.02 eV (1.2%), a wider cell (where the site was the same) by 0.01 eV (1.1%), and more held layers by 0.04 eV (2.9%), where the percentages are of those energies' mean size.", "method": "Plane-wave PAW DFT in our DFT code. rev-vdW-DF2 made the structures and vibrations, from starts that learned potentials proposed, and r²SCAN+rVV10, optB88-vdW and RPBE are single points on those structures. optB88-vdW is close kin to rev-vdW-DF2, so their agreement shows little. RPBE has no dispersion, so it binds large fragments too weakly, to the slab and to each other. A star marks what is adsorbed. Energies are electronic, with no zero-point energy unless they say so. PET-MAD ran with D3 dispersion. The slab is Al32Ni32, with its lowest 32 atoms held, in a cell of 0.94 nm² by 27.5 Å, with a dipole correction. Its k-mesh is 2×2 shifted for structures and 3×3 for energies, which are extrapolated from a Gaussian smearing of 0.2 eV. Each energy had a search for lower electronic states. rev-vdW-DF2's also tested for a magnet, and the other methods have spin only where it found one. In a bond or a structure the slab's atoms are marked (s) and the layer's (l), and z is from the slab's highest atom under the layer alone. Atoms count as bonded within 1.22 times the sum of their covalent radii plus 0.1 Å, and hollows of different stacking aren't told apart. Wavenumbers are with the slab held still, so by the reduced mass the stretch of a bond to one of its atoms is too low, by up to about half where that atom is much the lighter. The layer is held still too, so the stretch of a heavy atom's bond to one of its light atoms can be several times too low. The layer serves as the surface. Its atoms stay near their places in the lowest arrangement found in which all touch the slab, and none of the slab's moves by over about 1.8 Å. Each energy is taken against that layer alone. Whatever the equation names is added to the whole layer. Whether such a layer would form, or last at a process's temperature, isn't tested here.", "the_layer_alone_in_rev-vdW-DF2": {"copies_by_their_bonds": {"Al to 2 Al and 2 Ni": 8, "Al to 2 Al": 4}, "contacts_of_bonding_length_between_copies": {"Al–Al": 24}}, "known_errors": ["Against 9 binding energies of H, O and small molecules on Ru, Rh and Ir, derived from measurements, the mean absolute error was 0.33 eV (29% of the mean size) in rev-vdW-DF2, 0.49 (43%) in r²SCAN+rVV10, 0.33 (29%) in optB88-vdW and 0.29 (25%) in RPBE. In rev-vdW-DF2, all of them were too strong. RPBE's error is mostly that of NH₃ and two alkanes, which it binds too weakly or not at all. In rev-vdW-DF2, 7 differences between them of over 0.2 eV (0.61 on average) were 25% off, and 100% had the right sign. So rev-vdW-DF2 missed our pass mark (0.2 eV and 25%, with differences under 50% off and 85% right in sign). Trends between faces are barely tested. No measured case had a halogen, a precursor or a large ligand, or was on Mo or a compound.", "That check is of clean faces. Among spectators only two values were checked, water's binding among O on Ru and CO's barrier to burning among O on Rh (with 0.44 of a layer, against the measured 0.5), and the mean absolute error was 0.18 eV (20% of the mean size) in rev-vdW-DF2, 0.33 (37%) in r²SCAN+rVV10, 0.18 (21%) in optB88-vdW and 0.27 (30%) in RPBE. These are too few for a pass.", "A lower arrangement may exist. A fragment that is no step's reactant has seldom had such a start.", "Of 161 random states and tops on covered faces, a search twice as long from another seed found one lower by over 0.1 eV for 29 (18%), by 1.12 eV at most, and only a higher one for 25. It found one for 1 of the 2 that had none.", "In 14 random cases with no spin in the narrower cells, VASP's r²SCAN+rVV10 gave the saddles' heights over their two ends within 0.008 eV of this program's on average (1.0% of their mean size), and 0.04 eV at worst."], "search": "The learned potential PET-MAD relaxed 112 starts, and then 96 changes to the lowest. Another learned potential relaxed the lowest again, with more starts. DFT relaxed 5 of the proposed structures.", "reaction": "4 CH4(g) + 2 NH3(g) → Me-amd* + 6.5 H2(g)", "its_energy_eV": {"covered": {"rev-vdW-DF2": 2.88, "r²SCAN+rVV10": 3.33, "optB88-vdW": 2.7, "RPBE": 5.05, "range": "2.35 eV, 67% of their mean size (0.63 eV without RPBE)", "signs": "agree"}, "clean": {"rev-vdW-DF2": 3.18, "r²SCAN+rVV10": 3.71, "optB88-vdW": 2.98, "RPBE": 5.06}}, "rise_from_the_clean_face_eV": {"rev-vdW-DF2": -0.3, "r²SCAN+rVV10": -0.38, "optB88-vdW": -0.27, "RPBE": -0.01, "range": "0.37 eV, 154% of their mean size (0.11 eV without RPBE)", "signs": "too near zero to tell"}, "in_rev-vdW-DF2": {"bonded": "N to 2 Al (×2); C to 1 Al", "bonded_on_the_clean_face": "N to 1 Al (×2)", "bonds_to_the_slab_Å": {"N5–Al(l)": [1.91, 2.04], "C6–Al(l)": [2.13], "N11–Al(l)": [1.91, 2.04]}, "own_bonds_Å": {"C1–N5": 1.47, "N5–C6": 1.51, "C6–C7": 1.51, "C6–N11": 1.51, "N11–C12": 1.47}, "bader_charge_e": "not given, as its basins were doubtful", "work_function_eV": {"the_layer_alone": 4.4, "with_it": 3.6}, "wavenumbers_cm-1": "106 123 130 153 200 212 253 253 282 293 305 333 346 519 525 686 732 757 1005 1022 1072 1075 1079 1105 1106 1137 1180 1351 1391 1398 1420 1426 1431 1442 1446 1450 2905 2907 2920 2966 2968 2982 2986 2988 3003", "structure_Å": "C1 0.00 0.00 4.74; H2 0.33 -0.91 5.26; H3 -1.00 -0.19 4.31; H4 -0.10 0.82 5.47; N5 0.91 0.36 3.64; C6 2.32 0.81 3.96; C7 2.80 0.47 5.36; H8 3.83 0.82 5.49; H9 2.81 -0.63 5.49; H10 2.18 0.90 6.16; N11 2.27 2.28 3.64; C12 2.30 3.26 4.74; H13 3.28 3.26 5.26; H14 1.50 3.08 5.48; H15 2.15 4.27 4.32; Al(l) 0.56 2.05 2.56; Al(l) 1.02 -0.60 2.00; Al(l) 3.60 -0.09 2.51; Al(l) 3.21 2.51 2.00"}, "run_times": ["a search for a fragment's layers with the learned potential PET-MAD (84 atoms): 852 s on 16 vCPUs (AMD EPYC).", "anneals by molecular dynamics, and relaxations with a learned potential, and not DFT (76 atoms): 113 s on one shared H100.", "relaxations with a learned potential, and not DFT, 2 runs (76 to 91 atoms): 1 to 23 s each on one shared H100.", "rev-vdW-DF2 relaxation of a slab in our DFT code, 10 runs (76 to 91 atoms): 21 to 220 s each on 16 vCPUs (AMD EPYC, Intel Xeon).", "rev-vdW-DF2 single point on a slab in our DFT code, with a search for lower electronic states, 5 runs (76 to 91 atoms): 25 to 753 s each on 16 vCPUs (AMD EPYC, Intel Xeon).", "a search for a fragment's poses with the learned potential PET-MAD (91 atoms): 852 s on 16 vCPUs (AMD EPYC).", "r²SCAN+rVV10 single point on a slab in our DFT code, with a search for lower electronic states, 2 runs (76 to 91 atoms): 127 to 260 s each on 16 vCPUs (Intel Xeon).", "optB88-vdW single point on a slab in our DFT code, with a search for lower electronic states, 2 runs (76 to 91 atoms): 31 to 78 s each on 16 vCPUs (AMD EPYC).", "RPBE single point on a slab in our DFT code, with a search for lower electronic states, 2 runs (76 to 91 atoms): 27 to 88 s each on 16 vCPUs (AMD EPYC, Intel Xeon).", "rev-vdW-DF2 force constants of an adsorbate by finite differences in our DFT code, 3 runs (91 atoms): 375 to 1,228 s each on 16 vCPUs (AMD EPYC, Intel Xeon)."]}